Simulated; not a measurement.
{"film": "amorphous In–Ga–Zn oxide (In:Ga:Zn = 10:1:1)", "defect": "one added H", "method": "Plane-wave PAW DFT in VASP 6.6.1, with the potentials In_d, Ga_d_GW, Zn, O and H, at 450 eV, in a periodic amorphous cell of about 72 metal atoms, made self-consistent at the one k-point (¼, ¼, ¼). Each run begins with a rough one in PBEsol, which in a charged cell gives a BRMIX warning, as it starts from neutral atoms. Every run is a single point at a structure that r²SCAN relaxed in our DFT code, in a cell that a learned potential had quenched. A defect's structure is a minimum from a search about one site. It needn't be the lowest there, nor its charge the stable one. The cell has one defect for about 100 O, and a uniform background cancels any charge. Its O are matched to the perfect film's by the least movement, which also names any vacant site, and a distance from the defect is from the nearest of that site and its H. r²SCAN and LAK are meta-GGAs, and HSE06 is a screened hybrid. A quadrupole coupling, as NMR sees it, is C_Q = eQV_zz/h, where V_zz is the largest principal value in size of the electric field gradient at the nucleus, with the atoms at rest and no spin. η is that tensor's asymmetry, from 0 to 1, and near 1 the sign of C_Q means little. Q is 2.85783 for ²H, −25.58 for ¹⁷O, 772 for ¹¹⁵In, 107 for ⁷¹Ga and 122 for ⁶⁷Zn, in mb (Pyykkö, Mol. Phys. 116, 1328, 2018), the last good to 8%. The cores are frozen, so their polarisation is left out. The atoms described are any H, any hydroxyl's O, the nearest metal to any H on metal and, where electrons are trapped, the nearby metal or pair of metals whose spheres gain most s electrons in r²SCAN. Beside an H, those must also match the metals that hold the electrons in our DFT code. If that leaves no O or no metal, the most changed one is added, which is that within 4 Å whose 1s level the defect moves most, up or down. In, Ga and Zn count as bonded to O within 2.65, 2.35 and 2.5 Å, and to H within 2.45, 2.2 and 2.25, and H to O within 1.3.", "film's_making": "The film is modelled by 7 cubic, periodic and stoichiometric cells of 177 atoms, with no surface and no hydrogen of their own. A learned potential cooled each from a melt, at 30 K/ps from 1,900 to 700 K, at no pressure. Most compositions were cooled more slowly, but those like this one then tend to crystallise. 1 more of this film's cells was dropped for beginning to crystallise. r²SCAN relaxed the cells to zero pressure, though a cube keeps a shear stress of about 1 GPa, and aged them: it put a vacancy (neutral, and +2) or a proton at each O, or a hydride beside each metal atom, relaxed, undid that and relaxed again, and kept any form that was over 0.04 eV lower with no O–O or metal–metal bond. A wider search can still find lower ones. A sputtered or ALD film isn't made so, and its structure may differ.", "known_errors": "Against PySCF's r²SCAN with all electrons in 11 small molecules, the gradients at In, Ga and Zn were on average 10 to 12% too small with the usual potentials, and 2 to 4% with semicore ones, which free the next s and p shells. With either they were about 4% too small at O, and 3% too large at H. In four cells of amorphous InGaZnO₄, semicore potentials raised In's by 10%, Ga's by 9% and Zn's by 4%. No value here is corrected for that. In five defects' cells with the usual potentials, a cutoff of 600 eV or four k-points moved an element's in r²SCAN by under 1% on average. No larger cell was tried, and no second code has repeated a film.", "lab_check": "Against seven measured couplings of Zn, Ga and O in crystalline oxides and hydroxides, r²SCAN's median miss was 20%, which misses our bar of 15%, LAK's 20% and HSE06's 18%. r²SCAN's were 20 to 26% too small at three Ga, 43% at the one Zn, and up to 17% too large at three O. With semicore potentials, which we tried afterwards, its median miss was 18%. We found none at In or H, or in a film.", "series": "Quadrupole couplings: added H atoms in amorphous In–Ga–Zn oxide (In:Ga:Zn = 10:1:1)", "cell": {"name": "cell 6, site 125", "atoms_with_no_defect": "In60 Ga6 Zn6 O105", "side_Å": 13.31, "film's_density_g/cm³": 6.57}, "charge": "−1", "hydrogen_is": "H on metal", "atoms_within_4_Å_of_the_defect_or_described_below,_by_their_numbers_in_this_cell,_xyz_in_Å": "H 177: 0.00 0.00 0.00; Zn 70: 0.77 0.56 -1.50; In 33: -1.22 -1.48 -0.17; O 120: -2.26 0.25 1.04; O 159: -0.14 -1.17 -2.28; O 80: 2.61 -0.34 -0.79; O 162: -1.06 1.47 -2.10; O 86: 1.51 2.37 -0.11; In 22: -2.20 1.78 -0.35; O 97: -0.81 -1.90 2.16; O 167: 0.31 -3.03 -0.31; O 72: 0.53 0.87 3.04; In 54: -1.37 -0.01 3.00; In 43: 0.79 2.70 1.93; O 165: -2.90 -0.75 -1.73; O 153: -1.40 3.00 1.20; Zn 67: 0.65 -2.87 -2.31; In 29: 3.46 1.46 0.22; In 8: -1.68 -0.32 -3.41; O 128: 1.77 1.17 -3.23; In 21: 3.07 -2.35 -0.40; O 105: -3.11 -2.45 0.47", "about_this_form": ["This form is a minimum in r²SCAN, but not in HSE06. Relaxing it in HSE06 in our DFT code led to another structure, with a move of 0.7 Å and a formation energy about 0.1 eV lower. All values here, HSE06's included, are at r²SCAN's structure.", "This form came from a search for H on metal, which usually isn't the lowest at this charge: in r²SCAN a hydroxyl beside a metal–metal bond is often lower."], "nuclei": [{"nucleus": "²H of atom 177", "is": "an H on metal", "neighbours_(and_how_many_O_each_metal_has)": "Zn at 1.78 Å (5 O), In at 1.92 Å (6 O); nearest O at 2.50 and 2.57 Å", "C_Q_MHz": {"r²SCAN": 0.038, "LAK": 0.039, "HSE06": 0.04}, "η": {"r²SCAN": 0.56, "LAK": 0.55, "HSE06": 0.56}}, {"nucleus": "¹⁷O of atom 159", "is": "the most changed O within 4 Å", "neighbours_(and_how_many_O_each_metal_has)": "Zn at 1.88 Å (4 O), In at 2.08 Å (6 O), Zn at 2.11 Å (5 O), In at 2.40 Å (6 O)", "from_the_defect_Å": 2.57, "in_the_perfect_film": "Zn at 1.92 Å (4 O), Zn at 2.08 Å (5 O), In at 2.13 Å (6 O), In at 2.24 Å (6 O)", "moved_from_there_Å": 0.2, "in_the_perfect_film_in_r²SCAN": {"C_Q_MHz": 1.57, "η": 0.36}, "C_Q_MHz": {"r²SCAN": -1.82, "LAK": -1.6, "HSE06": -1.97}, "η": {"r²SCAN": 0.54, "LAK": 0.45, "HSE06": 0.51}}, {"nucleus": "⁶⁷Zn of atom 70", "is": "the nearest metal to an H on metal", "neighbours": "O at 2.09, 2.11, 2.13, 2.17 and 2.40 Å; H at 1.78 Å; nearest metal Zn at 2.78 Å", "from_the_defect_Å": 1.78, "in_the_perfect_film": "O at 2.01, 2.02, 2.03, 2.08 and 2.44 Å; nearest metal Zn at 2.79 Å", "moved_from_there_Å": 0.2, "in_the_perfect_film_in_r²SCAN": {"C_Q_MHz": -16.2, "η": 0.89}, "C_Q_MHz": {"r²SCAN": 8.7, "LAK": 9.3, "HSE06": 9.3}, "η": {"r²SCAN": 0.83, "LAK": 0.89, "HSE06": 0.93}}], "other_atoms_within_4_Å": {"columns": "the atom (and its neighbours), its distance from the defect in Å, C_Q in MHz in the perfect film in r²SCAN, the same here in r²SCAN, LAK and HSE06, and η here in r²SCAN", "rows": ["In 33 (6 O and 1 H, was 6 O) 1.92 -245 176 177 187 0.83", "O 120 (In4) 2.50 1.63 2.09 1.92 2.31 0.95", "O 80 (In2Zn2) 2.75 -2.53 2.57 2.46 2.73 0.82", "O 162 (In3Zn) 2.77 1.48 -1.91 -1.82 2.08 0.93", "O 86 (In3Zn) 2.81 -1.53 1.88 1.82 1.99 0.47", "In 22 (5 O) 2.85 -129 -171 -170 -179 0.11", "O 97 (In4) 2.99 -2.89 -2.86 -2.65 -3.08 0.27", "O 167 (In2Zn) 3.06 2.77 2.26 2.09 2.46 0.60", "O 72 (In3) 3.21 5.36 5.64 5.19 5.97 0.33", "In 54 (6 O) 3.30 256 223 220 235 0.03", "In 43 (6 O) 3.41 -185 -200 -197 -211 0.68", "O 165 (In4) 3.46 2.03 -1.40 -1.36 -1.46 0.82", "O 153 (In4) 3.52 -2.07 -2.71 -2.65 -2.76 0.45", "Zn 67 (4 O) 3.75 -17.6 -19.7 -20.0 -20.7 0.70", "In 29 (6 O, was 5 O) 3.76 175 172 168 182 0.89", "In 8 (6 O) 3.81 -211 229 227 241 0.88", "O 128 (In2Zn2) 3.86 -2.08 -2.26 -2.09 -2.42 0.41", "In 21 (5 O) 3.88 191 185 185 196 0.36", "O 105 (In4) 3.98 -1.27 1.60 -1.54 1.69 0.92"]}, "run_times": ["r²SCAN ground state, with core levels and field gradients, in VASP, 2 runs (177 to 178 atoms): 609 to 793 s each on 16 vCPUs (AMD EPYC, Intel Xeon).", "LAK ground state, with core levels and field gradients, in VASP (178 atoms): 710 s on 16 vCPUs (Intel Xeon).", "HSE06 ground state, with core levels and field gradients, in VASP (178 atoms): 2,340 s on 16 vCPUs (AMD EPYC)."]}